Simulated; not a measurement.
{"series": "Ions by the loss of F from SeOₙF2, in the gas", "what_changes": "the number of O ligands, n", "about": "These values are gathered from the members' own records, and the series may have further members that aren't given here. A pair of members is compared in the methods that have both. The methods disagree on it if two put it in opposite orders, each by more than any stated margin, and it's otherwise too close to tell if one is within that margin. Signs are counted likewise. A percentage is null where the mean size is within the margin. Agreement between methods doesn't show that they're right.", "quantities": [{"quantity": "the threshold at 0 K of dissociative attachment, with the electron on what is lost, in eV", "methods_and_checks": ["A threshold is the least energy that an electron has to bring for the parts at rest, with no barrier or resonance calculated, and a negative one means that the step gives out energy. Single points in PySCF, in a triple-zeta basis with diffuse functions (quadruple zeta for CCSD(T)), on ωB97X-D3(BJ) structures, with a shared spin–orbit shift and, unless the value is vertical, zero-point energy. A member may never have been made. Each ion has the lowest form that any start reached. Other isomers weren't searched for, and may lie lower. Thresholds of attachment aren't checked against measurements."], "members": [{"member": "e⁻ + SeF2 → SeF + F⁻", "ωB97M-V": 0.2, "PBE0-D3(BJ)": 0.25, "r²SCAN-D4": 0.28, "B2GP-PLYP-D3(BJ)": 0.12, "CCSD(T)": 0.23}, {"member": "e⁻ + SeOF2 → SeOF + F⁻", "ωB97M-V": 0.35, "PBE0-D3(BJ)": 0.37, "r²SCAN-D4": 0.43, "B2GP-PLYP-D3(BJ)": 0.31, "CCSD(T)": 0.43}, {"member": "e⁻ + SeO2F2 → SeO2F + F⁻", "ωB97M-V": 0.01, "PBE0-D3(BJ)": 0.01, "r²SCAN-D4": -0.04, "B2GP-PLYP-D3(BJ)": -0.04, "CCSD(T)": 0.17}], "agreement": {"margin": 0.05, "all methods": {"on_each_member's_sign": {"agree": 2, "disagree": 0, "too_close_to_tell": 1}, "on_each_pair's_order": {"agree": 3, "disagree": 0}}, "PBE0-D3(BJ) against ωB97M-V": {"on_each_member's_sign": {"agree": 2, "disagree": 0, "too_close_to_tell": 1}, "on_each_pair's_order": {"agree": 3, "disagree": 0}, "mean_difference": 0.0233, "mean_absolute_difference_as_percent_of_the_mean_size": 12.5, "mean_absolute_difference_in_changes_between_members_as_percent_of_their_mean_size": 14.7}, "r²SCAN-D4 against ωB97M-V": {"on_each_member's_sign": {"agree": 2, "disagree": 0, "too_close_to_tell": 1}, "on_each_pair's_order": {"agree": 3, "disagree": 0}, "mean_difference": 0.0367, "mean_absolute_difference_as_percent_of_the_mean_size": 37.5, "mean_absolute_difference_in_changes_between_members_as_percent_of_their_mean_size": 38.2}, "B2GP-PLYP-D3(BJ) against ωB97M-V": {"on_each_member's_sign": {"agree": 2, "disagree": 0, "too_close_to_tell": 1}, "on_each_pair's_order": {"agree": 3, "disagree": 0}, "mean_difference": -0.0567, "mean_absolute_difference_as_percent_of_the_mean_size": 30.4, "mean_absolute_difference_in_changes_between_members_as_percent_of_their_mean_size": 11.8}, "CCSD(T) against ωB97M-V": {"on_each_member's_sign": {"agree": 2, "disagree": 0, "too_close_to_tell": 1}, "on_each_pair's_order": {"agree": 3, "disagree": 0}, "mean_difference": 0.09, "mean_absolute_difference_as_percent_of_the_mean_size": 48.2, "mean_absolute_difference_in_changes_between_members_as_percent_of_their_mean_size": 38.2}}}, {"quantity": "the threshold at 0 K of dissociative ionisation, in eV", "methods_and_checks": ["A threshold is the least energy that an electron has to bring for the parts at rest, with no barrier or resonance calculated, and a negative one means that the step gives out energy. Single points in PySCF, in a triple-zeta basis with diffuse functions (quadruple zeta for CCSD(T)), on ωB97X-D3(BJ) structures, with a shared spin–orbit shift and, unless the value is vertical, zero-point energy. A member may never have been made. Each ion has the lowest form that any start reached. Other isomers weren't searched for, and may lie lower. The check that follows covers only the members that are marked as within it. On 16 measured thresholds of dissociative ionisation (of halomethanes, three hydrides and three carbonyls), ωB97M-V is off by a mean of 0.25 eV (2.1%), which passes the limit of 3% that was set beforehand, as do its trends."], "members": [{"member": "e⁻ + SeF2 → SeF⁺ + F + 2 e⁻", "ωB97M-V": 13.34, "PBE0-D3(BJ)": 13.24, "r²SCAN-D4": 13.31, "B2GP-PLYP-D3(BJ)": 13.22, "CCSD(T)": 13.34}, {"member": "e⁻ + SeOF2 → SeOF⁺ + F + 2 e⁻", "ωB97M-V": 13.57, "PBE0-D3(BJ)": 13.59, "r²SCAN-D4": 13.66, "B2GP-PLYP-D3(BJ)": 13.44, "CCSD(T)": 13.51}, {"member": "e⁻ + SeO2F2 → SeO2F⁺ (rearranged) + F + 2 e⁻", "note": "SeO2F⁺ has 1 new O–O contact at a bonding distance (1.51 Å). So this value isn't comparable with an intact ion's.", "ωB97M-V": 14.01, "PBE0-D3(BJ)": 14.07, "r²SCAN-D4": 14.18, "B2GP-PLYP-D3(BJ)": 14.16, "CCSD(T)": 14.27}], "agreement": {"margin": 0.05, "all methods": {"on_each_member's_sign": {"agree": 3, "disagree": 0}, "on_each_pair's_order": {"agree": 3, "disagree": 0}}, "PBE0-D3(BJ) against ωB97M-V": {"on_each_member's_sign": {"agree": 3, "disagree": 0}, "on_each_pair's_order": {"agree": 3, "disagree": 0}, "mean_difference": -0.00667, "mean_absolute_difference_as_percent_of_the_mean_size": 0.4, "mean_absolute_difference_in_changes_between_members_as_percent_of_their_mean_size": 23.9}, "r²SCAN-D4 against ωB97M-V": {"on_each_member's_sign": {"agree": 3, "disagree": 0}, "on_each_pair's_order": {"agree": 3, "disagree": 0}, "mean_difference": 0.0767, "mean_absolute_difference_as_percent_of_the_mean_size": 0.7, "mean_absolute_difference_in_changes_between_members_as_percent_of_their_mean_size": 29.9}, "B2GP-PLYP-D3(BJ) against ωB97M-V": {"on_each_member's_sign": {"agree": 3, "disagree": 0}, "on_each_pair's_order": {"agree": 3, "disagree": 0}, "mean_difference": -0.0333, "mean_absolute_difference_as_percent_of_the_mean_size": 1.0, "mean_absolute_difference_in_changes_between_members_as_percent_of_their_mean_size": 41.8}, "CCSD(T) against ωB97M-V": {"on_each_member's_sign": {"agree": 3, "disagree": 0}, "on_each_pair's_order": {"agree": 3, "disagree": 0}, "mean_difference": 0.0667, "mean_absolute_difference_as_percent_of_the_mean_size": 0.8, "mean_absolute_difference_in_changes_between_members_as_percent_of_their_mean_size": 47.8}}}, {"quantity": "the threshold at 0 K of dissociative attachment, with the electron on what remains, in eV", "methods_and_checks": ["A threshold is the least energy that an electron has to bring for the parts at rest, with no barrier or resonance calculated, and a negative one means that the step gives out energy. Single points in PySCF, in a triple-zeta basis with diffuse functions (quadruple zeta for CCSD(T)), on ωB97X-D3(BJ) structures, with a shared spin–orbit shift and, unless the value is vertical, zero-point energy. A member may never have been made. Each ion has the lowest form that any start reached. Other isomers weren't searched for, and may lie lower. Thresholds of attachment aren't checked against measurements."], "members": [{"member": "e⁻ + SeF2 → SeF⁻ + F", "ωB97M-V": 1.33, "PBE0-D3(BJ)": 1.3, "r²SCAN-D4": 1.4, "B2GP-PLYP-D3(BJ)": 1.29, "CCSD(T)": 1.33}, {"member": "e⁻ + SeOF2 → SeOF⁻ + F", "ωB97M-V": 1.93, "PBE0-D3(BJ)": 1.94, "r²SCAN-D4": 2.12, "B2GP-PLYP-D3(BJ)": 1.92, "CCSD(T)": 1.99}, {"member": "e⁻ + SeO2F2 → SeO2F⁻ + F", "ωB97M-V": -1.06, "PBE0-D3(BJ)": -0.99, "r²SCAN-D4": -0.87, "B2GP-PLYP-D3(BJ)": -1.1, "CCSD(T)": -0.91}], "agreement": {"margin": 0.05, "all methods": {"on_each_member's_sign": {"agree": 3, "disagree": 0}, "on_each_pair's_order": {"agree": 3, "disagree": 0}}, "PBE0-D3(BJ) against ωB97M-V": {"on_each_member's_sign": {"agree": 3, "disagree": 0}, "on_each_pair's_order": {"agree": 3, "disagree": 0}, "mean_difference": 0.0167, "mean_absolute_difference_as_percent_of_the_mean_size": 2.5, "mean_absolute_difference_in_changes_between_members_as_percent_of_their_mean_size": 3.3}, "r²SCAN-D4 against ωB97M-V": {"on_each_member's_sign": {"agree": 3, "disagree": 0}, "on_each_pair's_order": {"agree": 3, "disagree": 0}, "mean_difference": 0.15, "mean_absolute_difference_as_percent_of_the_mean_size": 10.4, "mean_absolute_difference_in_changes_between_members_as_percent_of_their_mean_size": 4.0}, "B2GP-PLYP-D3(BJ) against ωB97M-V": {"on_each_member's_sign": {"agree": 3, "disagree": 0}, "on_each_pair's_order": {"agree": 3, "disagree": 0}, "mean_difference": -0.03, "mean_absolute_difference_as_percent_of_the_mean_size": 2.1, "mean_absolute_difference_in_changes_between_members_as_percent_of_their_mean_size": 1.0}, "CCSD(T) against ωB97M-V": {"on_each_member's_sign": {"agree": 3, "disagree": 0}, "on_each_pair's_order": {"agree": 3, "disagree": 0}, "mean_difference": 0.07, "mean_absolute_difference_as_percent_of_the_mean_size": 4.9, "mean_absolute_difference_in_changes_between_members_as_percent_of_their_mean_size": 5.0}}}]}